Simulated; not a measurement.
{"formula": "Dy3WO6(BO3)", "space_group": "P6_3", "property": "lattice thermal conductivity", "of": {"temperature_K": 300}, "method": {"name": "the phonons' Boltzmann equation with three-phonon, four-phonon and isotope scattering, and wave-like tunnelling between branches, on forces from r²SCAN", "program": "Our DFT code, phono3py 4.13 and FourPhonon 1.3, with our own scripts for the force constants", "known_error": "In our test of r²SCAN near 300 K on 44 crystals that are bonded in three dimensions, it lay typically 13% above single crystals' measured values and 50% above polycrystals', and one in ten was off by a factor of 2."}, "notes": ["The crystal is taken as perfectly ordered, and any mixing of its elements on one kind of site, as in a solid solution, would usually lower the conductivity, and greatly if their masses differ widely.", "The conductivity is a mean over directions, for the perfect lattice as it is at 0 K, whether or not that survives to this temperature.", "The force constants were fitted to the forces in 50 randomly displaced supercells, with Born charges found by perturbation theory in our DFT code with r²SCAN.", "The strongest bonds set the cubic forces' share, which says little of a loosely held atom.", "The carriers' medians are weighted by the heat that each mode carries, and that of the free path needn't be the product of the other two. These medians follow whichever modes still carry the heat, so more scattering can raise them.", "Branches are counted from the lowest at each wavevector.", "The phonons' mesh has 225 wavevectors, and a listed mode's share of the heat is that of all its equivalent wavevectors together. The modes nearest Γ also stand for the longer waves that the mesh misses, so their shares, and those of the lowest frequencies, depend on the mesh.", "Tunnelling between branches is in the conductivity, and is left out of the shares of the heat and of the medians.", "The 4f levels of Dy, which scatter phonons and hold heat in a real crystal, are left out.", "An element's sites are numbered in the order in which the structure lists them.", "Wavevectors q are in the reciprocal axes of the conventional cell.", "Our tests of these vibrations against measurement had no crystal with a partly filled 4f shell in the core.", "The values leave out spin–orbit coupling.", "The remaining notes are on the crystal's structure and ground state.", "Dy is calculated as trivalent, with its 4f electrons held in the core, so their moment and levels are left out. Its PAW file is pslibrary's, regenerated with an added f projector that was set by agreement with VASP.", "The gap in r²SCAN is usually too narrow, but the 4f levels that are left out, above all Pr's and Tb's, can really lie inside a wide gap, and make the real one narrower still.", "The ground state's values with spin–orbit coupling are our DFT code's without it, plus the changes that VASP finds in r²SCAN, since our DFT code can't add it with our PAW files that hold 4f electrons in the core."], "values": {"conductivity_W_per_m_K": 2.7, "conductivity_by_axis_W_per_m_K": {"a": 2.4, "b": 2.4, "c": 3.3}, "isotopically_pure_conductivity_W_per_m_K": 2.7, "conductivity_in_100_nm_grains_W_per_m_K": 2.0, "conductivity_by_axis_within_one_100_nm_grain_W_per_m_K": {"a": 1.8, "b": 1.8, "c": 2.5}, "frequency_below_which_heat_is_carried_in_100_nm_grains_cm-1": {"50%": 55, "90%": 231}, "percent_of_heat_by_the_lowest_three_branches_in_100_nm_grains": 70, "lattice_thermal_diffusivity_mm2_per_s": 1.0, "isochoric_heat_capacity_MJ_per_m3_K": 2.55, "heat_carriers": {"median_free_path_nm": 24, "median_speed_km_per_s": 2.6, "median_lifetime_ps": 8.1, "percent_of_heat_capacity_that_carries_half_the_heat": 0.57}, "frequency_below_which_heat_is_carried_cm-1": {"50%": 47, "90%": 144}, "percent_of_heat_by_frequency_cm-1": {"0 to 50": 55, "50 to 100": 30, "100 to 150": 6, "150 to 200": 2, "200 to 250": 1, "250 to 300": 1, "300 to 350": 2, "over 350": 4}, "percent_of_heat_by_branch": {"1": 23, "2": 36, "3": 20, "4": 2, "5": 2, "6": 2, "7 to 84": 16}, "modes_that_carry_the_most_heat": [{"branch": 2, "at": "q = (1/5, 0, 1/9)", "equivalent_wavevectors": 12, "frequency_cm-1": 34, "speed_km_per_s": 2.8, "lifetime_ps": 35, "percent_of_heat": 12.6}, {"branch": 1, "at": "q = (1/5, 0, 1/9)", "equivalent_wavevectors": 12, "frequency_cm-1": 32, "speed_km_per_s": 2.8, "lifetime_ps": 18, "percent_of_heat": 6.2}, {"branch": 2, "at": "q = (1/5, 0, 0)", "equivalent_wavevectors": 6, "frequency_cm-1": 27, "speed_km_per_s": 2.8, "lifetime_ps": 26, "percent_of_heat": 5.9}, {"branch": 3, "at": "q = (0, 0, 1/9)", "equivalent_wavevectors": 2, "frequency_cm-1": 38, "speed_km_per_s": 5.4, "lifetime_ps": 26, "percent_of_heat": 5.7}, {"branch": 3, "at": "q = (1/5, 0, 1/9)", "equivalent_wavevectors": 12, "frequency_cm-1": 57, "speed_km_per_s": 4.4, "lifetime_ps": 5.3, "percent_of_heat": 4.8}, {"branch": 1, "at": "q = (1/5, 0, 0)", "equivalent_wavevectors": 6, "frequency_cm-1": 25, "speed_km_per_s": 2.7, "lifetime_ps": 21, "percent_of_heat": 4.7}, {"branch": 3, "at": "q = (1/5, 0, 0)", "equivalent_wavevectors": 6, "frequency_cm-1": 46, "speed_km_per_s": 4.7, "lifetime_ps": 6.9, "percent_of_heat": 4.4}, {"branch": 2, "at": "q = (1/5, 1/5, 1/9)", "equivalent_wavevectors": 12, "frequency_cm-1": 49, "speed_km_per_s": 2.6, "lifetime_ps": 11, "percent_of_heat": 2.8}], "heat_capacity_weighted_anharmonic_linewidth_percent_of_frequency": 2.6, "cubic_forces_at_classical_thermal_displacements_percent_of_harmonic": 14, "four_phonon_percent_of_heat_carrying_phonons_scattering": 6, "tunnelling_percent_of_conductivity": 16}, "structure": {"cell": {"a": 8.443, "c": 5.335}, "sites": [["Dy", "6c", 0.083, 0.358, 0], ["W", "2b", "1/3", "2/3", 0.458], ["B", "2a", 0, 0, 0.3348], ["O", "6c", 0.0543, 0.182, 0.3444], ["O", "6c", 0.1328, 0.6183, 0.2234], ["O", "6c", 0.1974, 0.7321, 0.6661]], "relaxed_in": "r²SCAN", "starting_structure": "a calculated one from the Materials Project"}, "ground_state": {"method": "r²SCAN", "program": "our DFT code", "energy_above_hull_meV_per_atom": 9, "magnetic_order_without_4f_moments": "none"}, "notes_on_the_results": {"notes": ["The conductivity would be 5% higher without four-phonon scattering, and unchanged in the relaxation-time approximation.", "Our own correction for the longest sound waves, which phono3py's mesh samples poorly, gives 15% of the conductivity.", "The grains' walls are taken to scatter every phonon. The conductivity in grains includes 0.43 W/(m K) of tunnelling, which was calculated again with the walls' scattering added to the modes' widths. The values by axis within one grain include tunnelling.", "Tunnelling isn't calculated again for the mean values without four-phonon scattering and with one isotope of each element, but is held at 0.43 W/(m K).", "By the fitted force constants, the lowest optical mode at Γ is 93 cm⁻¹, moving the atoms mostly perpendicular to c, with 82% of its kinetic energy on Dy and 17% on O (11% on O3); and the lowest mode of the waves that double the cell, at M, is 54 cm⁻¹, with 60% of its kinetic energy on Dy, 26% on O (15% on O1) and 11% on W. A mode can be low because its atoms are heavy, so these shares needn't show which atom is held most loosely.", "A separate calculation of its harmonic spectrum, by frozen waves, found no imaginary mode at its own wavevectors."]}, "run_times": {"this_property": ["Drawing of randomly displaced supercells: 3 s on 4 vCPUs (AMD EPYC).", "Our DFT code, r²SCAN single point, 54 runs: from 9 s (84 atoms, 4 k-points) to 53 s (140 atoms, 2×2×2 k-mesh) on 16 vCPUs (AMD EPYC), summing to 17 min.", "Our DFT code, r²SCAN DFPT permittivity and Born charges with their ground state (28 atoms, 45 k-points): 1.9 min on 16 vCPUs (AMD EPYC).", "phono3py and FourPhonon, phonon Boltzmann transport with three-phonon scattering and randomly sampled four-phonon processes, after a fit of force constants to given forces (28 atoms, 225 three-phonon q-points): 5.5 min on 16 vCPUs (AMD EPYC).", "Together these used 6.5 vCPU-hours."]}}